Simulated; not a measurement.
{"formula": "Fe8Si2B3", "space_group": "Pmmn", "property": "magnetic ground state among collinear orders", "method": {"name": "r²SCAN", "program": "dft", "known_error": "On metals of V to Ni other than oxides and halides in our tests, it told rightly whether a magnet has a net moment or is an antiferromagnet in 82 of 96, made strong magnets' net moments 14% too large on average, and gave moments to 13 of 22 that have no magnetic order. Its competing phases and elements may have used any of our builds. Put on one zero, their energies agreed within 0.13 meV per atom in nine of ten, but about one magnetic run in fifty ended in another state."}, "notes": ["The moments are spins alone, and a site's is that within a sphere whose radius is about 0.4 of its atom's shortest bond.", "A label such as Fe1 counts that element's sites, in the structure's order.", "Moments that are too large can reverse the polarisation's sign, as they do in iron.", "r²SCAN puts the magnetic metals Cr, Fe and Co too low in energy beside many of their compounds, so one that has been made can seem unstable, most of all where that element is among its competing phases.", "In our tests r²SCAN made most magnetic metals' net moments too large, a few by over half. A weak moment can be several times too large, and even a large one may not be real."], "caution": "Some of these results are doubtful; see the notes after them.", "structure": {"origin_choice": 2, "cell": {"a": 2.91, "b": 14.718, "c": 6.023}, "sites": [["Fe", "2a", 0.25, 0.25, 0.0655], ["Fe", "2b", 0.25, 0.75, 0.2933], ["Fe", "4e", 0.25, 0.0301, 0.1955], ["Fe", "4e", 0.25, 0.1104, 0.6411], ["Fe", "4e", 0.25, 0.6628, 0.6654], ["Si", "4e", 0.25, 0.6216, 0.0413], ["B", "2a", 0.25, 0.25, 0.4611], ["B", "4e", 0.25, 0.5303, 0.5381]], "relaxed_in": "r²SCAN", "starting_structure": "a guess, made by putting other elements into a known structure and scaling its cell"}, "values": {"magnetic_order": "ferromagnetic", "kind_of_order_is_decided_in_this_method": true, "net_moment_μB_per_formula_unit": 17.0, "magnetisation_T": 1.54, "site_moments_μB": {"Fe1": 2.57, "Fe2": 2.17, "Fe3": 2.09, "Fe4": 2.18, "Fe5": 2.18, "Si": -0.09, "B1": -0.17, "B2": -0.06}, "spin_polarisation_at_fermi_level_percent": -39, "list_of_orders": [{"order": "parallel spins", "energy_meV_per_magnetic_atom": 0}, {"order": "spins opposed in none of the Fe4–Fe5 pairs at 2.47 Å, none of the Fe1–Fe5 pairs at 2.53 Å, none of the Fe1–Fe2 pairs at 2.61 Å and all of the Fe3–Fe4 pairs at 2.71 Å", "energy_meV_per_magnetic_atom": 12.6}, {"order": "spins opposed in none of the Fe4–Fe5 pairs at 2.47 Å, none of the Fe1–Fe5 pairs at 2.53 Å, all of the Fe1–Fe2 pairs at 2.61 Å and none of the Fe3–Fe4 pairs at 2.71 Å", "energy_meV_per_magnetic_atom": 32}, {"order": "spins opposed in all of the Fe4–Fe5 pairs at 2.47 Å, none of the Fe1–Fe5 pairs at 2.53 Å, none of the Fe1–Fe2 pairs at 2.61 Å and none of the Fe3–Fe4 pairs at 2.71 Å", "energy_meV_per_magnetic_atom": 124}]}, "ground_state": {"method": "r²SCAN", "program": "dft", "energy_above_hull_meV_per_atom": 20}, "notes_on_the_results": {"notes": ["By their coarse meshes of k-points, the list's energies can be several meV off.", "The polarisation is averaged over about 0.1 eV, and is negative since it favours the minority spin.", "This is the lowest state found from 53 collinear starts. The list's distances and energies, per Fe, are from rougher runs with fewer k-points, on the structure relaxed from parallel spins. With the two compared states relaxed and with the full k-points, the best other state lies 9.2 meV per Fe higher. The list leaves out further states, from +45 up."]}}